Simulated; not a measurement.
{"formula": "HgCd5O6", "space_group": "C2/m", "property": "vacancy", "of": {"defect": "Hg vacancy", "charge": 0}, "method": {"name": "r²SCAN supercell, relaxed in a fixed cell", "program": "dft", "known_error": "In 25 pure metals the vacancy's energy was 0.3 eV from the measured one on average and up to 1.1 eV off; no alloy or metallic compound was checked, and of magnetic compounds only two oxides, whose O vacancies were 0.3 and 0.9 eV too high."}, "notes": ["It is in a supercell of 60 atoms that repeats every 9.5 Å.", "Its cell was run without spin, so no moment was looked for.", "In the compound the chemical potential of Hg is at most its element's, and wherever it is lower, the vacancy costs less by as much.", "The values leave out spin–orbit coupling."], "caution": "The crystal's structure or ground state is in some doubt; see the notes after the results.", "values": {"formation_energy_with_its_atom_put_in_its_element_eV": 2.27, "the_same_with_no_atom_moved_eV": 3.11, "element_as": "solid Hg (space group R-3m)", "change_of_net_moment_muB": null}, "structure": {"cell": {"a": 5.806, "b": 10.029, "c": 5.804, "beta": 109.77}, "sites": [["Hg", "2a", 0, 0, 0], ["Cd", "2d", 0, 0.5, 0.5], ["Cd", "4g", 0, 0.3333, 0], ["Cd", "4h", 0, 0.1654, 0.5], ["O", "4i", 0.2579, 0, 0.7418], ["O", "8j", 0.2459, 0.3292, 0.7474]], "relaxed_in": "r²SCAN", "starting_structure": "a calculated one from the Alexandria database"}, "ground_state": {"method": "r²SCAN", "program": "dft", "energy_above_hull_meV_per_atom": 39, "magnetic_order": "none"}, "notes_on_the_results": {"notes": ["Relaxing moves the nearest atoms: 6 O by 0.13 Å outwards on average.", "A learned potential (PET-OMat) gave DFT its first guess, and found no other low minimum by pushing the atoms around this vacancy.", "The remaining notes are on the crystal's structure and ground state.", "The ground state's bands, in r²SCAN, touch or overlap only slightly, and that functional can close a real gap."]}, "run_times": {"this_property": ["The learned potential PET-OMat, relaxations of a supercell with a vacancy (59 atoms, 1 defect position): 21 s on 16 vCPUs (Intel Xeon).", "r²SCAN relaxation in a fixed cell, 2 runs (24 k-points): 24 s (59 atoms, 4 steps) and 32 s (60 atoms, 5 steps) on 16 vCPUs (AMD EPYC).", "r²SCAN single point, 3 runs: from 21 s (59 atoms, 24 k-points) to 83 s (59 atoms, 180 k-points) on 16 vCPUs, summing to 2.6 min.", "r²SCAN single point (12 atoms, 120 k-points): 24 s on 4 vCPUs (AMD EPYC).", "Together these used 63 vCPU-minutes.", "Its runs, timed or not, include those on the perfect crystal, but not any shared ones behind its element's energy."]}}